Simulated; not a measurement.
{"formula": "HgCd4Se5", "space_group": "R3m", "property": "dielectric response", "method": {"name": "r²SCAN perturbation theory for the field, and r²SCAN+rVV10 finite displacements for the vibrations, at 0 K", "program": "dft", "known_error": "In our tests against measurements, in r²SCAN, electronic permittivities of main-group and closed-shell compounds were typically 4% too high (65 crystals), and static ones under 20 were 4% off (85, mostly measured at room temperature)."}, "notes": ["In our tests on crystals that have gaps under 1.5 eV and no Pb or Bi, the electronic permittivity was up to 40% off.", "The indices and the reflectance, at normal incidence, hold well below the gap and above the vibrations, and the polarisability is by Clausius and Mossotti's relation. A single permittivity is a mean over directions, and the single index and the reflectance follow from the mean electronic permittivity. The principal indices are listed lowest first, and the birefringence is their spread.", "Tensors have x along a and y in the plane of a and b, and a Born tensor is that of the atom at its site's listed position, with a row for each direction of the field. An element's sites are numbered in the structure's order.", "The listed frequencies are harmonic, at Γ and transverse, with each degenerate set given once. Stability away from Γ wasn't calculated.", "The static permittivity is for a cell that keeps its shape, so it leaves out any part from a piezoelectric strain.", "The values leave out spin–orbit coupling."], "caution": "Some of these results are doubtful; see the notes after them.", "structure": {"cell": {"a": 4.322, "c": 52.879}, "sites": [["Hg", "3a", 0, 0, 0], ["Cd", "3a", 0, 0, 0.1997], ["Cd", "3a", 0, 0, 0.4], ["Cd", "3a", 0, 0, 0.5995], ["Cd", "3a", 0, 0, 0.7999], ["Se", "3a", 0, 0, 0.0503], ["Se", "3a", 0, 0, 0.2497], ["Se", "3a", 0, 0, 0.45], ["Se", "3a", 0, 0, 0.6494], ["Se", "3a", 0, 0, 0.8499]], "relaxed_in": "r²SCAN+rVV10", "starting_structure": "a calculated one from the Alexandria database"}, "values": {"static_permittivity": 12.4, "electronic_permittivity": 7.75, "ionic_permittivity": 4.63, "refractive_index": 2.78, "principal_refractive_indices": [2.724, 2.812, 2.812], "birefringence": 0.087, "reflectance_below_the_gap": 0.222, "electronic_polarisability_Å3_per_formula_unit": 47.1, "static_permittivity_tensor": [[12.8, 0, 0], [0, 12.8, 0], [0, 0, 11.4]], "electronic_permittivity_tensor": [[7.91, 0, 0], [0, 7.91, 0], [0, 0, 7.42]], "born_charges_e": [{"site": "Hg", "mean": 2.81, "tensor": [[3.04, 0, 0], [0, 3.04, 0], [0, 0, 2.33]]}, {"site": "Cd1", "mean": 2.31, "tensor": [[2.24, 0, 0], [0, 2.24, 0], [0, 0, 2.44]]}, {"site": "Cd2", "mean": 2.27, "tensor": [[2.27, 0, 0], [0, 2.27, 0], [0, 0, 2.28]]}, {"site": "Cd3", "mean": 2.25, "tensor": [[2.22, 0, 0], [0, 2.22, 0], [0, 0, 2.32]]}, {"site": "Cd4", "mean": 2.32, "tensor": [[2.25, 0, 0], [0, 2.25, 0], [0, 0, 2.44]]}, {"site": "Se1", "mean": -2.29, "tensor": [[-2.3, 0, 0], [0, -2.3, 0], [0, 0, -2.29]]}, {"site": "Se2", "mean": -2.33, "tensor": [[-2.29, 0, 0], [0, -2.29, 0], [0, 0, -2.42]]}, {"site": "Se3", "mean": -2.32, "tensor": [[-2.27, 0, 0], [0, -2.27, 0], [0, 0, -2.43]]}, {"site": "Se4", "mean": -2.68, "tensor": [[-2.91, 0, 0], [0, -2.91, 0], [0, 0, -2.23]]}, {"site": "Se5", "mean": -2.32, "tensor": [[-2.26, 0, 0], [0, -2.26, 0], [0, 0, -2.45]]}], "infrared_active_frequencies_cm-1": [18, 23, 27, 31, 61, 70, 103, 116, 137, 158, 168, 171, 174, 175, 184, 190, 195, 199], "permittivity_that_each_adds": [0.38, 0.0, 0.07, 0.0, 0.02, 0.0, 0.04, 0.0, 1.3, 1.17, 1.41, 0.0, 0.13, 0.01, 0.1, 0.0, 0.01, 0.0], "other_optical_frequencies_cm-1": [], "highest_polar_longitudinal_frequency_cm-1": 202}, "ground_state": {"method": "r²SCAN+rVV10", "program": "dft", "energy_above_hull_meV_per_atom": 7, "magnetic_order": "none"}, "notes_on_the_results": {"notes": ["The least direct gap is only 0.48 eV in r²SCAN, whose gaps are usually too narrow, so the electronic permittivity and the figures that follow from it may be too large. In our tests r²SCAN's ε∞ was 7% above measurement in GaAs, but 29% in Cu₂O, whose band edge has d states.", "Of the 4.63 that the ions add to the mean permittivity, 1.41 comes from the vibration at 168 cm⁻¹ (kinetic energy 60% Se and 40% Cd), 1.30 from that at 137 cm⁻¹ (77% Se and 21% Hg) and 1.17 from that at 158 cm⁻¹ (65% Se and 30% Cd). The lowest vibration that adds 0.1 or more is at 18 cm⁻¹ (55% Hg, 26% Se and 19% Cd), and adds 0.38. The polar vibrations' mean frequency, weighted by what each adds and taken over inverse squares, is 56 cm⁻¹.", "The lowest optical vibration's kinetic energy is 55% Hg, 26% Se and 19% Cd, and the highest one's 64% Se and 36% Cd.", "The lowest frequency is too near zero to tell whether the crystal would distort, since for such a vibration a real one under 20 cm⁻¹ can't be told from an imaginary one.", "The remaining notes are on the crystal's structure and ground state.", "In r²SCAN+rVV10, a gap as narrow as this crystal's is often half the real one, or less."]}, "run_times": {"this_property": ["r²SCAN+rVV10 finite-difference Γ-point phonons with their ground state (10 atoms, 169 k-points): 2.4 min on 16 vCPUs (AMD EPYC).", "r²SCAN DFPT permittivity and Born charges with their ground state (10 atoms, 169 k-points, further k-points of its own for the field's response): 67 s on 16 vCPUs (AMD EPYC).", "Together these used 56 vCPU-minutes."]}}